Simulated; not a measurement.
{"formula": "MnAlO(PO4)", "space_group": "P2_1/c", "property": "phonon spectrum", "method": {"name": "harmonic phonons by finite displacements in r²SCAN+U", "program": "The DFT code for the forces and phonopy 4.13 for the interpolation, with our own scripts for the force constants and sums", "known_error": "In our tests of r²SCAN on magnetic insulators, mostly with a U, the highest optical frequency at Γ, without any longitudinal shift, was typically 1% from the measured one and at worst 35% (17 crystals), and the entropy, which lacks the spins' part, up to 22% too low (4)."}, "notes": ["The force constants are from frozen waves at 8 distinct wavevectors, on a superlattice that is at least 11 Å across.", "The LO–TO splitting is from Born charges and ε∞ found by perturbation theory with PBEsol+U, on the crystal as relaxed in PBEsol+U, with a U of 3.9 eV on Mn, so the longitudinal modes and the highest frequency are less sure than the rest.", "The optical frequencies at Γ are without the shift of the longitudinal modes.", "The sums over the modes are given whether or not the crystal survives to each temperature, and leave out anharmonicity, thermal expansion and the spins' part.", "An instability between the calculated wavevectors could be missed, as could a weak one to a uniform strain.", "The Debye temperature is that of a Debye spectrum with the same mean frequency, and can lie far from the usual one, which rests on the sound waves.", "The dispersion's lines are in the reciprocal axes of the conventional cell, and run from Γ up to the wave that doubles the primitive cell. A point with * is interpolated, which is least sure for the lowest branches, and can make a real mode imaginary. At ζ = 0 the longitudinal modes have their shift for that direction. Only the lowest and the highest modes are listed, and … stands for the rest.", "Wavevectors q are in the reciprocal axes of the conventional cell.", "The remaining notes are on the crystal's structure and ground state.", "In our tests on oxides of divalent Mn or Ni, the gap in r²SCAN with a U was mostly too narrow, by up to 1.8 eV.", "r²SCAN+U can choose the wrong magnetic order, or give one to a crystal that really has none."], "values": {"has_imaginary_modes": false, "highest_frequency_cm-1": 1219, "optical_frequencies_at_gamma_cm-1": [67, 72, 85, 110, 111, 112, 121, 125, 128, 129, 146, 149, 152, 154, 170, 174, 177, 180, 183, 191, 199, 205, 206, 223, 233, 242, 242, 244, 262, 263, 266, 272, 284, 285, 288, 307, 315, 323, 341, 369, 377, 379, 383, 409, 409, 420, 439, 442, 462, 468, 474, 478, 484, 488, 493, 498, 509, 532, 541, 559, 562, 569, 602, 605, 618, 640, 642, 649, 666, 680, 724, 739, 740, 859, 859, 892, 903, 995, 1005, 1019, 1024, 1030, 1034, 1038, 1055, 1071, 1078, 1081, 1098, 1111, 1125, 1140, 1181], "highest_longitudinal_frequency_at_gamma_cm-1": 1217, "frequencies_at_zone_boundary_cm-1": {"q = (0, 1/2, 0)": [48, 48, 61, 61, 86, 86, 100, 100, 114, 114, 120, 120, 133, 133, 152, 152, 161, 161, 167, 167, 181, 181, 202, 202, 213, 213, 227, 227, 243, 243, 253, 253, 269, 269, 277, 277, 290, 290, 321, 321, 331, 331, 375, 375, 381, 381, 400, 400, 428, 428, 461, 461, 472, 472, 490, 490, 493, 493, 503, 503, 538, 538, 566, 566, 582, 582, 632, 632, 641, 641, 647, 647, 711, 711, 740, 740, 859, 859, 909, 909, 999, 999, 1024, 1024, 1034, 1034, 1051, 1051, 1079, 1079, 1088, 1088, 1129, 1129, 1183, 1183], "q = (1/2, 0, 0)": [50, 71, 74, 75, 83, 92, 94, 102, 112, 121, 123, 141, 145, 145, 146, 149, 157, 160, 161, 168, 171, 177, 196, 201, 202, 209, 213, 237, 238, 240, 246, 248, 250, 255, 269, 276, 283, 289, 307, 320, 328, 338, 376, 383, 396, 402, 404, 427, 438, 439, 452, 463, 467, 467, 475, 484, 494, 496, 506, 514, 540, 552, 552, 563, 574, 595, 598, 620, 642, 642, 663, 679, 688, 725, 744, 747, 859, 859, 889, 893, 1002, 1009, 1017, 1021, 1029, 1033, 1040, 1049, 1080, 1082, 1088, 1101, 1114, 1137, 1174, 1219], "q = (1/2, 1/2, 0)": [68, 68, 76, 76, 86, 86, 104, 104, 114, 114, 126, 126, 136, 136, 157, 157, 160, 160, 170, 170, 179, 179, 184, 184, 204, 204, 228, 228, 233, 233, 245, 245, 256, 256, 277, 277, 285, 285, 318, 318, 331, 331, 385, 385, 396, 396, 404, 404, 440, 440, 467, 467, 469, 469, 472, 472, 495, 495, 510, 510, 549, 549, 565, 565, 570, 570, 620, 620, 641, 641, 661, 661, 716, 716, 742, 742, 859, 859, 892, 892, 1010, 1010, 1015, 1015, 1029, 1029, 1048, 1048, 1079, 1079, 1098, 1098, 1118, 1118, 1198, 1198], "q = (0, 1/2, 1/2)": [74, 74, 92, 92, 107, 107, 120, 120, 131, 131, 142, 142, 150, 150, 160, 160, 171, 171, 179, 179, 189, 189, 202, 202, 212, 212, 225, 225, 234, 234, 255, 255, 266, 266, 282, 282, 298, 298, 299, 299, 348, 348, 365, 365, 384, 384, 393, 393, 438, 438, 440, 440, 466, 466, 471, 471, 490, 490, 509, 509, 546, 546, 552, 552, 575, 575, 597, 597, 642, 642, 660, 660, 719, 719, 739, 739, 887, 887, 900, 900, 1010, 1010, 1017, 1017, 1032, 1032, 1068, 1068, 1078, 1078, 1108, 1108, 1114, 1114, 1153, 1153], "q = (1/2, 0, 1/2)": [77, 77, 98, 98, 109, 109, 119, 119, 132, 132, 140, 140, 145, 145, 159, 159, 163, 163, 172, 172, 183, 183, 198, 198, 220, 220, 223, 223, 238, 238, 250, 250, 260, 260, 270, 270, 292, 292, 303, 303, 351, 351, 380, 380, 385, 385, 399, 399, 442, 442, 446, 446, 466, 466, 476, 476, 488, 488, 510, 510, 542, 542, 561, 561, 568, 568, 606, 606, 634, 634, 668, 668, 721, 721, 734, 734, 888, 888, 889, 889, 1000, 1000, 1019, 1019, 1030, 1030, 1071, 1071, 1081, 1081, 1099, 1099, 1130, 1130, 1156, 1156], "q = (0, 0, 1/2)": [78, 78, 100, 100, 109, 109, 123, 123, 137, 137, 145, 145, 147, 147, 156, 156, 162, 162, 173, 173, 180, 180, 203, 203, 219, 219, 221, 221, 246, 246, 256, 256, 262, 262, 284, 284, 292, 292, 300, 300, 350, 350, 366, 366, 386, 386, 392, 392, 431, 431, 456, 456, 458, 458, 469, 469, 488, 488, 506, 506, 545, 545, 564, 564, 567, 567, 599, 599, 640, 640, 661, 661, 716, 716, 740, 740, 887, 887, 900, 900, 1009, 1009, 1017, 1017, 1028, 1028, 1075, 1075, 1081, 1081, 1109, 1109, 1114, 1114, 1147, 1147], "q = (1/2, 1/2, 1/2)": [90, 90, 100, 100, 102, 102, 120, 120, 123, 123, 133, 133, 152, 152, 152, 152, 166, 166, 175, 175, 185, 185, 190, 190, 210, 210, 236, 236, 252, 252, 253, 253, 259, 259, 263, 263, 297, 297, 300, 300, 348, 348, 376, 376, 388, 388, 394, 394, 442, 442, 446, 446, 473, 473, 473, 473, 489, 489, 511, 511, 547, 547, 548, 548, 574, 574, 606, 606, 633, 633, 669, 669, 723, 723, 732, 732, 888, 888, 889, 889, 1000, 1000, 1021, 1021, 1028, 1028, 1075, 1075, 1079, 1079, 1092, 1092, 1135, 1135, 1154, 1154]}, "dispersion_cm-1": {"(ζ, 0, 0)": {"ζ = 0": [0, 0, 0, 67, 77, 85, 110, 111, 112, 121, 125, 128, 129, 146, 149, 152, 154, "…", 1111, 1125, 1140, 1157, 1216], "ζ = 1/4*": [35, 46, 62, 73, 88, 96, 98, 104, 117, 118, 120, 122, 135, 143, 145, "…", 1104, 1126, 1132, 1167, 1217], "ζ = 1/2": [50, 71, 74, 75, 83, 92, 94, 102, 112, 121, 123, 141, 145, 145, 146, "…", 1101, 1114, 1137, 1174, 1219]}, "(0, ζ, 0)": {"ζ = 0": [0, 0, 0, 67, 72, 85, 110, 111, 112, 121, 125, 128, 129, 146, 149, 152, 154, "…", 1098, 1111, 1140, 1180, 1181], "ζ = 1/4*": [26, 33, 50, 64, 75, 81, 109, 111, 112, 113, 116, 125, 134, 146, 152, "…", 1093, 1118, 1137, 1181, 1182], "ζ = 1/2": [48, 48, 61, 61, 86, 86, 100, 100, 114, 114, 120, 120, 133, 133, 152, 152, 161, 161, 167, 167, 181, 181, 202, 202, 213, 213, 227, 227, 243, 243, "…", 1051, 1051, 1079, 1079, 1088, 1088, 1129, 1129, 1183, 1183]}, "(0, 0, ζ)": {"ζ = 0": [0, 0, 0, 67, 75, 85, 110, 111, 112, 121, 125, 128, 129, 146, 149, 152, 154, "…", 1106, 1111, 1125, 1140, 1183], "ζ = 1/4*": [38, 55, 83, 90, 106, 110, 115, 120, 121, 125, 131, 144, 147, 149, 149, 159, "…", 1110, 1112, 1131, 1132, 1170], "ζ = 1/2": [78, 78, 99, 99, 109, 109, 123, 123, 137, 137, 145, 145, 147, 147, 156, 156, 162, 162, 173, 173, 179, 179, 203, 203, 219, 219, 221, 221, 246, 246, "…", 1075, 1075, 1081, 1081, 1109, 1109, 1114, 1114, 1147, 1147]}}, "density_of_states": {"bin_width_cm-1": 100, "percent_of_modes": [5, 20, 15, 9, 12, 8, 6, 4, 4, 1, 11, 5, 0]}, "mean_frequency_cm-1": 488, "mean_frequency_by_element_cm-1": {"Mn": 190, "Al": 485, "P": 653, "O": 515}, "debye_temperature_of_the_mean_frequency_K": 937, "widest_gap_cm-1": 110, "branch_groups": [{"branches": 60, "range_cm-1": [0, 514], "kinetic_energy_percent": {"O": 62, "Mn": 20, "Al": 11}}, {"branches": 16, "range_cm-1": [532, 749], "kinetic_energy_percent": {"O": 55, "Al": 25, "P": 19}}, {"branches": 4, "range_cm-1": [859, 914], "kinetic_energy_percent": {"O": 77, "Al": 23}}, {"branches": 16, "range_cm-1": [995, 1219], "kinetic_energy_percent": {"O": 70, "P": 28}}], "zero_point_energy_meV_per_atom": 90.8, "vibrational_free_energy_meV_per_atom": {"50 K": 91, "100 K": 89, "200 K": 82, "298 K": 68, "600 K": -5, "1000 K": -153}, "vibrational_entropy_J_per_K_mol_atoms": {"50 K": 1.0, "100 K": 3.9, "200 K": 10.5, "298 K": 16.2, "600 K": 29.6, "1000 K": 41.2}, "isochoric_heat_capacity_J_per_K_mol_atoms": {"50 K": 2.4, "100 K": 6.5, "200 K": 12.5, "298 K": 16.3, "600 K": 21.6, "1000 K": 23.6}, "isochoric_specific_heat_at_298_K_J_per_g_K": 0.674, "mean_on_site_force_constant_N_per_m": {"Mn": 148, "Al": 466, "P": 1041, "O": 354}, "rms_displacement_along_one_axis_at_298_K_Å": {"Mn": 0.09, "Al": 0.075, "P": 0.074, "O": 0.098}, "rms_displacement_along_one_axis_at_0_K_Å": {"Mn": 0.045, "Al": 0.044, "P": 0.041, "O": 0.059}, "rms_displacement_by_axis_at_298_K_Å": {"Mn": {"a": 0.101, "b": 0.08, "c": 0.093}, "Al": {"a": 0.076, "b": 0.073, "c": 0.076}, "P": {"a": 0.073, "b": 0.069, "c": 0.08}, "O": {"a": 0.102, "b": 0.094, "c": 0.101}}}, "structure": {"cell": {"a": 7.203, "b": 10.587, "c": 5.548, "beta": 97.37}, "sites": [["Mn", "4e", 0.0172, 0.1446, 0.1201], ["Al", "4e", 0.3586, 0.1739, 0.5715], ["P", "4e", 0.2256, 0.5955, 0.9237], ["O", "4e", 0.092, 0.6801, 0.0472], ["O", "4e", 0.1247, 0.5448, 0.6819], ["O", "4e", 0.2689, 0.2319, 0.2857], ["O", "4e", 0.2852, 0.0157, 0.5945], ["O", "4e", 0.3968, 0.6729, 0.8767]], "relaxed_in": "r²SCAN+U (U = 1.7 eV on Mn)", "starting_structure": "a guess, made by putting other elements into another crystal's structure, and relaxing or resizing it with learned potentials"}, "ground_state": {"method": "r²SCAN+U", "program": "dft", "energy_above_hull_meV_per_atom": 0, "magnetic_order": "antiferromagnetic"}, "notes_on_the_results": {"notes": ["The zone's boundary is listed only where a wave doubles the cell. The softest mode there has 40% of its kinetic energy on O, 32% on Mn, 15% on Al and 13% on P. O moves furthest.", "The forces are those of its calculated antiferromagnetic order at 0 K."]}, "run_times": {"this_property": ["r²SCAN+U single point, 219 runs (spin-polarised): from 12 s (32 atoms, 32 k-points) to 2.4 min (64 atoms, 16 k-points) on 16 vCPUs, summing to 2.9 h.", "PBEsol+U single point, 2 runs (32 atoms, spin-polarised): 12 s (24 k-points) and 22 s (108 k-points) on 16 vCPUs.", "PBEsol+U relaxation (32 atoms, 24 k-points, spin-polarised, 6 steps): 48 s on 16 vCPUs (Intel Xeon).", "PBEsol+U single point with band energies, 2 runs (32 atoms, 108 k-points, spin-polarised): 18 s (bands at 7 k-points) and 75 s (bands at 86 k-points) on 16 vCPUs.", "PBEsol+U DFPT permittivity and Born charges with their ground state (32 atoms, 24 k-points, further k-points of its own for the field's response, spin-polarised): 55 s on 16 vCPUs (AMD EPYC).", "phonopy, phonon spectrum and thermal properties from given force constants (32 atoms): 33 s on 4 vCPUs (Intel Xeon).", "phonopy, phonon density of states from given force constants (32 atoms): 9 s on 4 vCPUs (Intel Xeon).", "phonopy, phonon dispersion from given force constants (32 atoms): 3 s on 4 vCPUs (Intel Xeon).", "Together these used 47 vCPU-hours."]}}